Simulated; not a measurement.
{"formula": "CaBi2TiO6", "space_group": "R3", "property": "lattice thermal conductivity", "of": {"temperature_K": 600}, "method": {"name": "the phonons' Boltzmann equation with three-phonon, four-phonon and isotope scattering, and wave-like tunnelling between branches, on forces from r²SCAN", "program": "The DFT code, phono3py 4.13 and FourPhonon 1.3, with our own scripts for the force constants", "known_error": "In our tests near 300 K, some in PBEsol, crystals that were too anharmonic for this method or had imaginary modes came out at 0.3 to 4 times the measured value."}, "notes": ["The crystal is taken as perfectly ordered, and any mixing of its elements on one kind of site, as in a solid solution, would usually lower the conductivity, and greatly if their masses differ widely.", "An element's sites are numbered in the order in which the structure lists them.", "Wavevectors q are in the reciprocal axes of the conventional cell.", "The vibrations are calculated without spin–orbit coupling, which can shift them with such heavy atoms.", "The remaining notes are on the crystal's structure and ground state.", "With spin–orbit coupling a gap in r²SCAN is usually too narrow, so it needn't be nearer the real one than the gap without."], "caution": "Some of these results are doubtful; see the notes after them.", "structure": {"cell": {"a": 5.793, "c": 14.543}, "sites": [["Ca", "3a", 0, 0, 0], ["Bi", "3a", 0, 0, 0.2214], ["Bi", "3a", 0, 0, 0.7144], ["Ti", "3a", 0, 0, 0.5031], ["O", "9b", 0.031, 0.7545, 0.6047], ["O", "9b", 0.0951, 0.3396, 0.1125]], "relaxed_in": "r²SCAN", "starting_structure": "a calculated one from the Alexandria database"}, "values": {"conductivity_W_per_m_K": null}, "ground_state": {"method": "r²SCAN", "program": "dft", "energy_above_hull_meV_per_atom": 64, "magnetic_order": "none"}, "notes_on_the_results": {"notes": ["The conductivity isn't settled, since at 600 K the calculated widths of its phonons are on average 22.2% of their frequencies, counting none as over 100%, and we trust this perturbation theory only up to 8%. The fitted force constants give no imaginary phonon.", "The solution itself came to 1.28 W/(m K), as a mean over directions. That and the figures below may be far off, and count as no values. In our tests, crystals that were too anharmonic mostly came out at 0.4 to 0.9 times their measured conductivities, but CuI at 4 times. The force constants were fitted to the forces in 142 randomly displaced supercells, with Born charges found by perturbation theory with r²SCAN.", "By direction, the solution came to 1.38 W/(m K) in the plane of a and b, and 1.06 along c.", "The heat capacity is 2.78 MJ/(m³ K). In displacements as large as classical thermal motion's, the cubic forces are 22% of the harmonic ones. The strongest bonds set that figure, which says little of a loosely held atom. Over all the modes, most of which carry little heat, the phonons' widths are on average 22.2% of their frequencies. Four-phonon collisions make 29% of the scattering of those that carry the heat.", "Half of the heat is carried by phonons below 43 cm⁻¹, and nine tenths below 300, in a spectrum that reaches 678. Half is carried by free paths of over 2.1 nm, in modes that hold 0.74% of the heat capacity. Half is carried by phonons that are faster than 2.0 km/s, and half by those that live longer than 1.2 ps. These medians follow whichever modes still carry the heat, so more scattering can raise them.", "By frequency, in steps of 50 cm⁻¹ from zero, the shares of the heat are 58, 17, 3, 4, 5, 4, 2, 1, 1 and 2%, with 3% above 500. By branch, counted from the lowest at each wavevector, the first 6 carry 13, 32, 22, 1, 3 and 5%, and the other 24 together 25%.", "These are the 8 modes with the largest shares of the heat on this mesh of 1,089 wavevectors, each with its number of equivalent wavevectors, its frequency, speed and lifetime, and their joint share: branch 2 at q = (1/11, 0, 0), ×6, 15 cm⁻¹, 2.4 km/s, 14 ps, 6.3%; branch 3 at q = (1/11, 0, 0), ×6, 30 cm⁻¹, 4.8 km/s, 3.0 ps, 5.5%; branch 2 at q = (1/11, 0, 1/3), ×6, 25 cm⁻¹, 2.4 km/s, 9.1 ps, 4.7%; branch 3 at q = (0, 0, 1/3), ×2, 31 cm⁻¹, 3.8 km/s, 7.9 ps, 4.6%; branch 3 at q = (0, 1/11, 1/3), ×6, 43 cm⁻¹, 4.1 km/s, 2.2 ps, 3.3%; branch 2 at q = (0, 1/11, 1/3), ×6, 25 cm⁻¹, 2.3 km/s, 6.6 ps, 3.1%; branch 3 at q = (1/11, 0, 1/3), ×6, 40 cm⁻¹, 3.6 km/s, 1.5 ps, 1.7%; branch 2 at q = (1/11, 1/11, 0), ×6, 25 cm⁻¹, 2.4 km/s, 4.0 ps, 1.6%. The modes nearest Γ also stand for the longer waves that the mesh misses, so their shares, and those of the lowest frequencies, depend on the mesh. The four-phonon rates are sampled at random, so the lifetime and share of a mode that is scattered mostly that way can be far off.", "It would be 12% higher without four-phonon scattering, the same with one isotope of each element, and the same by relaxation times, which treat every collision as resisting the flow. Tunnelling between modes gives 75% of it, or 0.96 W/(m K), which is left out of the shares of the heat above. Our own correction for the longest sound waves, which phono3py's mesh samples poorly, gives 3% of the conductivity. In grains of 100 nm, whose walls scatter every phonon, it is 1.25 W/(m K), or 98% as much. That includes 0.96 W/(m K) of tunnelling, which was calculated again with the walls' scattering added to the modes' widths. Of the heat in those grains, tunnelling aside, half is carried below 45 cm⁻¹ and nine tenths below 319, and the lowest three branches carry 64%. With tunnelling, the conductivity within such a grain is 1.36 W/(m K) along a, 1.36 along b and 1.03 along c. Tunnelling isn't calculated again for the mean values without four-phonon scattering and with one isotope of each element, but is held at 0.96 W/(m K).", "By the fitted force constants, the lowest optical mode at Γ is 81 cm⁻¹, moving the atoms mostly perpendicular to c, with 88% of its kinetic energy on Bi (46% on Bi2 and 42% on Bi1); and the lowest mode of the waves that double the cell, at q = (0, 1/2, 1), is 25 cm⁻¹, moving the atoms mostly perpendicular to c, with 77% of its kinetic energy on Bi (62% on Bi2 and 15% on Bi1) and 13% on O. Under 40 cm⁻¹ the fit can be off by tens of cm⁻¹, and can hide a weak instability. A mode can be low because its atoms are heavy, so these shares needn't show which atom is held most loosely.", "At 600 K its phonons are strongly damped. Heat then also shifts their frequencies, which is left out, and can change the value by a third or more.", "A separate calculation of its harmonic spectrum, by frozen waves, found no imaginary mode at its own wavevectors.", "The remaining notes are on the crystal's structure and ground state.", "Without spin–orbit coupling, a wide gap in r²SCAN of an oxide of Bi is typically within about 10% of the measured edge of absorption."]}, "run_times": {"this_property": ["Drawing of randomly displaced supercells: 1 s on 4 vCPUs (AMD EPYC).", "r²SCAN single point, 100 runs: from 12 s (30 atoms, 9 k-points) to 38 s (40 atoms, 12 k-points) on 4 vCPUs (AMD EPYC), summing to 37 min.", "r²SCAN single point, 46 runs (50 atoms): from 6 s to 13 s (both of those: 9 k-points) on 16 vCPUs (AMD EPYC), summing to 7.1 min.", "r²SCAN DFPT permittivity and Born charges with their ground state (10 atoms, 4×4×4 k-mesh, further k-points of its own for the field's response): 14 s on 16 vCPUs (AMD EPYC).", "phono3py and FourPhonon, phonon Boltzmann transport with three-phonon scattering and randomly sampled four-phonon processes, after a fit of force constants to given forces (10 atoms, 1,089 three-phonon q-points): 6.1 min on 16 vCPUs (AMD EPYC).", "Together these used 6.0 vCPU-hours."]}}